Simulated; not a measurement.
{"formula": "AgI", "space_group": "P6_3mc", "property": "relaxed structure and ground state", "method": {"name": "B3LYP", "program": "dft", "in_general": "The crystal is relaxed with density functional theory in a plane-wave PAW code, using B3LYP, a hybrid functional that was fitted to molecules, with a fifth of exact exchange, with spin. DFT starts from a learned potential's guess (PET-MAD or PET-OMat) where that lies near the starting structure, and from the starting structure too where the guess goes far. A few collinear magnetic orders are tried wherever a moment survives, and the relaxation keeps the starting symmetry unless such an order lowers it. All this is at 0 K, for perfectly ordered crystals, without zero-point energy, spin–orbit coupling, a Hubbard U or long-range dispersion forces. Here r²SCAN relaxes each crystal first and searches its magnetic orders. B3LYP then relaxes it again on a coarser k-mesh, and its energy is corrected to the usual mesh by the change that r²SCAN shows between the two. In HSE06, where we tested it, that leaves an error of about 2 meV per atom in an insulator, and up to 20 in a metal. Where both functionals give a crystal no moments and a gap of over 0.15 eV, and r²SCAN shows that the coarser mesh displaces its structure, that is corrected in the same way.", "caveats": ["Spin–orbit coupling, which is left out, may narrow this gap. In our tests on 207 iodides, pooled over methods from PBE and r²SCAN to hybrids and G₀W₀, it took 0.2 eV off the gap in the median, and up to 0.5."]}, "values": {"volume_Å3_per_atom": 38.78, "density_g_per_cm3": 5.03, "formation_energy_eV_per_atom": -0.471, "band_gap_eV": 2.77, "least_direct_gap_eV": 2.77, "magnetic_order": "none"}, "structure": {"cell": {"a": 4.784, "c": 7.826}, "sites": [["Ag", "2b", "1/3", "2/3", 0], ["I", "2b", "1/3", "2/3", 0.3742]], "relaxed_in": "B3LYP", "starting_structure": "a measured one from the Crystallography Open Database", "before_relaxation": {"space_group": "P6_3mc", "cell": {"a": 4.59, "c": 7.52}, "sites": [["Ag", "2b", "1/3", "2/3", 0], ["I", "2b", "1/3", "2/3", 0.37]]}}, "measured": ["Measured at an unlisted temperature: a = 4.590 Å and c = 7.520 Å (Helmholz, The Journal of Chemical Physics, 1935; COD 1011025). Cells that old were often given in kX units, and so may be 0.2% too short. The relaxed volume is 13.1% larger. In the measured cell, the relaxed fractional coordinates put every atom within 0.02 Å of its measured place."], "notes_on_the_results": {"notes": ["Relaxed AgI: space group P6_3mc, 4 atoms in the primitive cell, 38.78 Å³ per atom, 5.03 g/cm³", "Neighbours: Ag has 4 I at 2.93 Å [AgI₄ tetrahedron]. I has 4 Ag at 2.93 Å.", "Formation energy: −0.471 eV per atom, from fcc Ag (space group Fm-3m) and solid I₂ (space group Cmce).", "Magnetism: no moments.", "r²SCAN had relaxed the crystal to 35.57 Å³ per atom.", "Band gap (B3LYP): 2.77 eV, direct, at Γ. Spin–orbit coupling, which is left out, may narrow this gap. In our tests on 207 iodides, pooled over methods from PBE and r²SCAN to hybrids and G₀W₀, it took 0.2 eV off the gap in the median, and up to 0.5. On this structure r²SCAN's gap is 1.86 eV, and direct."]}, "run_times": {"this_calculation": ["The learned potential PET-MAD, first guess at the structure, which DFT may not use (4 atoms): 11 s on 4 vCPUs (AMD EPYC).", "r²SCAN single point, 3 runs (4 atoms): from 4 s (320 k-points) to 7 s (75 k-points, spin-polarised) on 4 vCPUs, summing to 16 s.", "r²SCAN relaxation, 2 runs (4 atoms): 9 s (75 k-points, 5 steps) and 15 s (320 k-points, 4 steps) on 4 vCPUs (AMD EPYC).", "B3LYP relaxation (4 atoms, 48 k-points, 5 steps): 31 s on 16 vCPUs (AMD EPYC).", "r²SCAN single point with band energies, 2 runs (4 atoms, 75 k-points): 2 s (bands at 3 k-points) and 7 s (bands at 60 k-points) on 4 vCPUs (AMD EPYC).", "B3LYP single point (4 atoms, 75 k-points): 7 s on 16 vCPUs (AMD EPYC).", "Together these used 14 vCPU-minutes."]}}